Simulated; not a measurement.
{"formula": "Li2Sc2Au2InAl", "space_group": "P-4m2", "property": "orbital make-up of the electronic states", "method": {"name": "r²SCAN, with Löwdin's projections of the states", "program": "our DFT code", "known_error": "In our tests on 61 crystals, our DFT code and VASP agreed within 0.05 eV on a centre and 1 point on a share nine times in ten, but another choice of orbitals often changes a share by 10 to 60% of itself, and typically moves a centre by 0.1 eV, or by 0.3 for an early metal's d and 0.7 for a metal's p."}, "notes": ["Our DFT code projects the states on free atoms' orbitals, made orthogonal by Löwdin's method, and our own script averages over energy, so counts and shares are approximate.", "A shell's centre is the mean energy of the middle 80% of its filled states, over all its element's atoms, and its marks are the means around their 10% and 90% points. Its count includes its share of the bonds, so a formally empty shell has one too.", "Energies are from the valence-band top, and states are counted down to −12 eV, or −17 for Sc 3d, In 5s, In 5p and Al 3p. A shell may have gaps between its marks, so its centre is a mean and needn't be a level. Weight in a distant band can pull a mark far out, and the centre too.", "The shares of the highest filled and the lowest empty state are means over any states that are degenerate with them. Those within 0.3 eV can differ, since a flatter band nearby can outweigh that state.", "The rest of the states lies in shells that aren't named, such as most elements' outer s, or in no orbital, as between the atoms. Most metals' empty p shells aren't projected on, so their neighbours' counts and shares take in part of that weight.", "The d shell of Sc is wide enough to take in part of the neighbours' states, so its weight in the filled states can be too high.", "These states are calculated without spin–orbit coupling, which would split Au 5d and In 5p.", "The remaining notes are on the crystal's structure and ground state.", "In an intermetallic compound, boride, carbide or silicide of a transition metal, the gap in r²SCAN can be too wide as well as too narrow."], "structure": {"cell": {"a": 4.594, "c": 6.514}, "sites": [["Li", "2g", 0, 0.5, 0.2588], ["Sc", "1a", 0, 0, 0], ["Sc", "1c", 0.5, 0.5, 0.5], ["Au", "2g", 0, 0.5, 0.7328], ["In", "1b", 0.5, 0.5, 0], ["Al", "1d", 0, 0, 0.5]], "relaxed_in": "r²SCAN", "starting_structure": "a calculated one from the Open Quantum Materials Database"}, "values": {"filled_shells": {"Sc 3d": {"electrons_per_atom": 2.0, "centre_eV": -2.0, "lower_mark_eV": -5.8, "upper_mark_eV": -0.4}, "Au 5d": {"electrons_per_atom": 9.5, "centre_eV": -5.46, "lower_mark_eV": -6.0, "upper_mark_eV": -4.8}, "In 5s": {"electrons_per_atom": 1.2, "centre_eV": -6.21, "lower_mark_eV": -8.2, "upper_mark_eV": -2.9}, "In 5p": {"electrons_per_atom": 3.0, "centre_eV": -2.49, "lower_mark_eV": -5.9, "upper_mark_eV": -0.7}, "Al 3p": {"electrons_per_atom": 2.9, "centre_eV": -2.6, "lower_mark_eV": -5.9, "upper_mark_eV": -0.7}}, "shares_within_0.3_eV_of_the_valence_band_top_percent": {"Sc 3d": 69, "In 5p": 8, "Al 3p": 8, "Au 5d": 2, "the rest": 13}, "shares_within_0.3_eV_of_the_conduction_band_bottom_percent": {"Sc 3d": 57, "Au 5d": 11, "In 5p": 9, "Al 3p": 8, "the rest": 15}, "shares_of_the_highest_filled_state_percent": {"Sc 3d": 77, "In 5p": 6, "Al 3p": 4, "the rest": 12}, "shares_of_the_lowest_empty_state_percent": {"Sc 3d": 57, "Au 5d": 12, "In 5p": 9, "Al 3p": 5, "the rest": 17}}, "ground_state": {"method": "r²SCAN", "program": "our DFT code", "energy_above_hull_meV_per_atom": 0, "magnetic_order": "none"}, "run_times": {"this_property": ["Our DFT code, r²SCAN single point with density of states (8 atoms, 245 k-points, 1,296-point k-mesh for the density of states): 29 s on 16 vCPUs (Intel Xeon)."]}}